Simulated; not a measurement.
{"formula": "NaVO2(IO3)2·H2O", "space_group": "P2_1", "property": "relaxed structure and formation energy", "method": {"name": "r²SCAN+rVV10", "program": "dft", "known_error": "On layered crystals in our tests, it missed measured formation enthalpies by 0.08 eV per atom and volumes by 1.9% on average. Its competing phases and elements may have used any of our builds. Put on one zero, their energies agreed within 0.13 meV per atom in nine of ten, but about one magnetic run in fifty ended in another state."}, "notes": ["The values with spin–orbit coupling rest on a further run, with no atom moved. All the others leave it out.", "The hull is built from a list of measured and predicted phases of these elements, in the same method. Most of those were relaxed by a learned potential and then loosely by DFT, which in a few left the potential's cell as it was.", "In our tests the cohesive energies of 22 transition metals missed by 0.4 eV per atom on average, and a compound carries its elements' errors in proportion.", "A label such as H1 counts that element's sites, in the structure's order.", "Our list of phases has no other structure of this formula, so none was compared.", "In a chromate or an alkali metal's vanadate, the gap in r²SCAN+rVV10 can be too wide, as four were by 15 to 23% in our tests."], "structure": {"cell": {"a": 8.95, "b": 5.051, "c": 9.108, "beta": 111.42}, "sites": [["Na", "2a", 0.0377, 0, 0.3204], ["V", "2a", 0.2731, 0.4774, 0.618], ["H", "2a", 0.0308, 0.4776, 0.1634], ["H", "2a", 0.1178, 0.2922, 0.0835], ["I", "2a", 0.324, 0.0665, 0.9385], ["I", "2a", 0.3729, 0.6463, 0.3114], ["O", "2a", 0.1176, 0.3446, 0.1868], ["O", "2a", 0.1187, 0.2928, 0.5336], ["O", "2a", 0.1227, 0.2002, 0.8806], ["O", "2a", 0.2174, 0.7008, 0.7181], ["O", "2a", 0.2487, 0.8493, 0.1523], ["O", "2a", 0.2558, 0.713, 0.4388], ["O", "2a", 0.3909, 0.2371, 0.7877], ["O", "2a", 0.4242, 0.3062, 0.0888], ["O", "2a", 0.479, 0.4078, 0.5813]], "relaxed_in": "r²SCAN+rVV10", "before_relaxation": {"source": "a calculated one from the Materials Project", "space_group": "P2_1", "cell": {"a": 9.162, "b": 5.339, "c": 9.248, "beta": 110.54}, "sites": [["Na", "2a", 0.0401, 0, 0.3279], ["V", "2a", 0.2744, 0.4753, 0.6134], ["H", "2a", 0.0306, 0.4717, 0.1825], ["H", "2a", 0.1057, 0.3069, 0.0875], ["I", "2a", 0.3218, 0.0837, 0.9336], ["I", "2a", 0.379, 0.6578, 0.313], ["O", "2a", 0.1135, 0.3447, 0.194], ["O", "2a", 0.1161, 0.306, 0.5276], ["O", "2a", 0.1215, 0.1989, 0.8757], ["O", "2a", 0.2261, 0.6868, 0.7214], ["O", "2a", 0.2594, 0.8509, 0.1559], ["O", "2a", 0.2595, 0.7104, 0.439], ["O", "2a", 0.3865, 0.2303, 0.7761], ["O", "2a", 0.42, 0.3157, 0.0784], ["O", "2a", 0.4766, 0.4037, 0.5741]]}}, "values": {"formation_energy_eV_per_atom": -1.211, "energy_above_hull_meV_per_atom": 0, "cohesive_energy_eV_per_atom": 3.83, "band_gap_eV": 3.27, "gap_is_direct": false, "least_direct_gap_eV": 3.38, "density_g_per_cm3": 4.11, "volume_Å3_per_atom": 12.78, "magnetic_order": "none", "formation_energy_with_spin_orbit_eV_per_atom": -1.202, "band_gap_with_spin_orbit_eV": 3.25, "least_direct_gap_with_spin_orbit_eV": 3.37, "dimensions_of_bonding": 2, "is_polar": true, "nearest_neighbours_Å": {"H–O": 0.98, "V–O": 1.61, "I–O": 1.79, "Na–O": 2.34}, "neighbours": {"Na": "7 O (6 at 2.34 to 2.49 and 1 at 2.93 Å)", "V": "5 O (2 at 1.61 to 1.64 and 3 at 1.95 to 2.02 Å, the nearest two 106° apart)", "H1": "1 O at 0.99 Å, facing 1 O at 1.71 Å (O–H···O 178°)", "H2": "1 O at 0.98 Å, facing 1 O at 1.92 Å (O–H···O 178°)", "I1 and I2": "3 O at 1.79 to 1.89 Å [IO₃ trigonal pyramid]", "O1": "2 H at 0.98 and 0.99 Å (105° apart) and 1 Na at 2.38 Å", "O2": "1 V at 1.61 Å and 2 Na at 2.34 and 2.49 Å", "O3": "1 H at 1.71 Å (bonded to another atom), 1 I at 1.81 Å and 1 Na at 2.41 Å", "O4": "1 V at 1.64 Å and 1 Na at 2.40 Å", "O5": "1 I at 1.79 Å and 1 Na at 2.93 Å", "O6": "1 I at 1.86 Å, 1 V at 1.98 Å (I–O–V 121°) and 1 Na at 2.35 Å", "O7 and O9": "1 I at 1.87 to 1.89 Å and 1 V at 1.95 to 2.02 Å (I–O–V 123 to 130°)", "O8": "1 I at 1.80 Å"}, "shortest_distances_of_other_pairs_Å": {"Na–V": 3.03}, "lowest_mixture_of_other_formulas": [{"formula": "NaI3O8", "space_group": "P-4", "share_of_atoms": 0.533, "formation_energy_eV_per_atom": -0.601, "structure_is_from": "the Materials Project"}, {"formula": "NaV3O8", "space_group": "P2_1/m", "share_of_atoms": 0.267, "formation_energy_eV_per_atom": -2.534, "structure_is_from": "the Materials Project"}, {"formula": "H2O", "space_group": "R-3", "share_of_atoms": 0.2, "formation_energy_eV_per_atom": -1.067, "structure_is_from": "the Materials Project"}], "energy_above_that_mixture_meV_per_atom": -1}, "measured": ["Measured at an unlisted temperature: a = 9.114 Å, b = 5.215 Å, c = 9.216 Å and β = 111.30° (Yang et al., Chemistry of Materials, 2010; COD 4000942). The relaxed volume is 6.1% smaller. In the measured cell, the relaxed fractional coordinates put every atom but H within 0.09 Å of its measured place, and every H within 0.81 Å. A measured place of H is often rough, above all where it was found with X-rays, which hardly see H and put it too near the atom that it is bonded to.", "Measured: volume 13.60 Å³/atom (293 K, diffraction)."], "notes_on_the_results": {"notes": ["DFT reaches this structure both by itself and after a learned potential has taken the relaxation's first steps. No distortion of lower symmetry was looked for, except any that an order of spins or orbitals brings, so the crystal may be unstable against one.", "Through its 7 O, Na shares edges with 1 V and 1 I, and corners with 2 Na, 2 V and 1 I. Through its 5 O, V shares an edge with 1 Na, and corners with 2 Na and 3 I. Through its 3 O, I1 shares corners with 1 Na and 1 V. Through its 3 O, I2 shares an edge with 1 Na, and corners with 2 V.", "The strongest bonds, judged by their lengths, form layers, and the shortest contact between those is H–O at 1.92 Å. Between atoms other than H it is I–O at 2.53 Å.", "The formation energy is relative to bcc Na, bcc V, H₂ molecules, solid I₂ and O₂ molecules.", "No moments survive from a start with parallel spins.", "The band gap is indirect, from the zone-boundary point k = (0, 0, 0.5) to the zone-boundary point k = (0.5, 0.5, −0.5). The least direct gap lies at the zone-boundary point k = (0.5, 0, 0). Here k is in the reciprocal axes of the conventional cell."]}, "run_times": {"relaxation_and_ground_state": ["The learned potential PET-OMat, first guess at the structure, which DFT may not use (30 atoms): 15 s on 4 vCPUs (AMD EPYC).", "r²SCAN+rVV10 single point, 2 runs (30 atoms, spin-polarised): 17 s (24 k-points) and 18 s (32 k-points) on 16 vCPUs (AMD EPYC).", "r²SCAN+rVV10 single point (30 atoms, 16 k-points): 19 s on 4 vCPUs (AMD EPYC).", "r²SCAN+rVV10 relaxation, 4 runs (30 atoms): from 16 s (16 k-points, 5 steps) to 37 s (32 k-points, 11 steps) on 16 vCPUs (AMD EPYC), summing to 97 s.", "r²SCAN+rVV10 single point with band energies, 2 runs (30 atoms, 32 k-points): 20 s (bands at 41 k-points) and 28 s (bands at 78 k-points) on 16 vCPUs (AMD EPYC).", "r²SCAN+rVV10+SOC single point with band energies (30 atoms, 16 k-points, bands at 14 k-points): 49 s on 16 vCPUs (AMD EPYC).", "Together these used 63 vCPU-minutes."]}}